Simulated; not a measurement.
{"formula": "BaLa3Mn4O10", "space_group": "Cc", "property": "effective masses", "method": {"name": "r²SCAN+U without spin–orbit coupling or phonons, as the bare bands' conductivity masses, averaged over each edge's carriers at 300 K", "program": "The DFT code and BoltzTraP2 26.3.1"}, "notes": ["A carrier's mass is the harmonic mean over directions.", "The distance to the next band is the least at one k-point, among the states within 0.1 eV of the edge.", "The moments are held in their order, which a real crystal may have lost at 300 K. Another order, even of nearly the same energy, can halve or double a heavy mass.", "Values are capped at 50 mₑ. A heavier mass is only rough, and the interpolation's noise can make it far too light.", "These masses can depend strongly on the U, and with the same U two codes differed by a quarter in one of our tests. Real carriers in such a crystal may hop as small polarons, which are left out.", "The remaining notes are on the crystal's structure and ground state.", "In our tests on oxides, the gap in r²SCAN with a U missed measured ones by 0.5 eV on average, and was about as often too wide as too narrow.", "r²SCAN+U can choose the wrong magnetic order, or give one to a crystal that really has none."], "caution": "Some of these results are doubtful; see the notes after them.", "structure": {"cell": {"a": 17.294, "b": 5.605, "c": 11.404, "beta": 109.13}, "sites": [["Ba", "4a", -0.001, 0.0062, 0], ["La", "4a", 0.0027, 0.4819, 0.7629], ["La", "4a", 0.2249, 0.4899, 0.3583], ["La", "4a", 0.2279, 0.0195, 0.1266], ["Mn", "4a", 0.1157, 0.0027, 0.3127], ["Mn", "4a", 0.1178, 0.4947, 0.5636], ["Mn", "4a", 0.3638, 0.0345, 0.9594], ["Mn", "4a", 0.3657, 0.469, 0.6613], ["O", "4a", 0.1013, 0.2757, 0.1825], ["O", "4a", 0.1196, 0.2526, 0.6851], ["O", "4a", 0.133, 0.2549, 0.4508], ["O", "4a", 0.1327, 0.2608, 0.9492], ["O", "4a", 0.251, 0.0421, 0.3438], ["O", "4a", 0.2557, 0.4538, 0.1699], ["O", "4a", 0.3511, 0.3907, 0.9887], ["O", "4a", 0.3663, 0.0975, 0.6343], ["O", "4a", 0.4773, -0.0057, 0.4502], ["O", "4a", 0.4823, 0.4425, 0.2567]], "relaxed_in": "r²SCAN+U (U = 1.7 eV on Mn)", "starting_structure": "a calculated one from the Materials Project"}, "values": {"electron_mass_mₑ": 3.0, "electron_masses_by_direction_mₑ": {"along c": 1.8, "along b": 2.3, "normal to the bc plane": "over 50"}, "electron_density_of_states_mass_mₑ": 4.2, "effective_density_of_conduction_states_at_300_K_per_cm3": 2.2e+20, "distance_to_the_next_conduction_band_of_its_spin_eV": 0.0, "hole_mass_mₑ": 0.49, "hole_masses_by_direction_mₑ": {"along c": 0.18, "along b": 1.6, "normal to the bc plane": "over 50"}, "hole_density_of_states_mass_mₑ": 1.2, "effective_density_of_valence_states_at_300_K_per_cm3": 3.3e+19, "distance_to_the_next_valence_band_of_its_spin_eV": 0.48}, "ground_state": {"method": "r²SCAN+U", "program": "dft", "energy_above_hull_meV_per_atom": 34, "magnetic_order": "antiferromagnetic", "kind_of_order_is_decided_in_this_method": false}, "notes_on_the_results": {"notes": ["Electrons: 1.79 mₑ along c, 2.32 along b and 140 normal to the bc plane, with a harmonic mean of 3.01. Their density-of-states mass, with all bands and valleys, is 4.25 mₑ. At the edge's own wavevector, the next band of its spin lies 0.20 eV higher. Among the states within 0.1 eV of the edge, that vertical distance falls to zero.", "Holes: 0.18 mₑ along c, 1.60 along b and 18000 normal to the bc plane, with a harmonic mean of 0.49. Their density-of-states mass, with all bands and valleys, is 1.20 mₑ. At the edge's own wavevector, the next band of its spin lies 0.60 eV lower. Among the states within 0.1 eV of the edge, that vertical distance falls to about 0.48 eV.", "The gap of these bands, 0.76 eV, is well under HSE06's, 1.58, but HSE06 can overstate the gaps of such compounds, so either may be the nearer.", "The magnetic cell is twice as large as the crystal's primitive cell. That folds the bands, so the next band can be the same one, brought from another wavevector.", "The remaining notes are on the crystal's structure and ground state.", "The magnetic order is undecided, since the lowest states are too close to rank with confidence."], "on_the_method": {"known_error": "We have no test on magnets or on bands as narrow as its electrons', whose masses depend strongly on the functional and the U, and whose real carriers often hop as small polarons."}}, "run_times": {"this_property": ["r²SCAN+U single point with band energies, 10 runs (72 atoms, 50 k-points, spin-polarised): from 1.9 min (bands at 21 k-points) to 28 min (bands at 160 k-points) on 16 vCPUs, summing to 2.8 h.", "BoltzTraP2, band interpolation and Boltzmann transport (72 atoms, 8 bands, 656 irreducible k-points): 10 s on 4 vCPUs (Intel Xeon).", "Together these used 45 vCPU-hours."]}}